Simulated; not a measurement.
{"series": "O K edges: perfect cells of amorphous In–Zn oxide (In:Zn = 5:1)", "what_changes": "the cell, or the atom", "about": "These values are gathered from the members' own records, and the series may have further members that aren't given here. A pair of members is compared in the methods that have both. The methods disagree on it if two put it in opposite orders, each by more than any stated margin, and it's otherwise too close to tell if one is within that margin. Signs are counted likewise. A percentage is null where the mean size is within the margin. Agreement between methods doesn't show that they're right.", "quantities": [{"quantity": "the edge of an O drawn at random, in eV", "methods_and_checks": ["Plane-wave PAW DFT in VASP 6.6.1, with the potentials In_d, Ga_d_GW, Zn, O and H, at 450 eV, in a periodic amorphous cell of about 72 metal atoms, made self-consistent at the one k-point (¼, ¼, ¼). Each run begins with a rough one in PBEsol, which in a charged cell gives a BRMIX warning, as it starts from neutral atoms. Every run is a single point at a structure that r²SCAN relaxed in our DFT code, in a cell that a learned potential had quenched. The O K edge is the absorption of X-rays by one O's 1s electron, in the dipole approximation, as the mean of three polarisations. The cell is made self-consistent, without spin, with a whole 1s electron or half of one taken from that O and from the cell, in the meta-GGA r²SCAN or LAK. With that density held, the empty levels are found at four special k-points. A line's energy is its level, plus the cost in total energy of the whole hole in the same functional, plus one constant for each method, which puts crystalline ZnO's highest peak at 537.6 eV, the median of seven published spectra, which span 1.1 eV. Lines are Gaussians, 1 eV wide at half height, and there are no vibrations or excitations of a second electron. Everything is for 528 to 548 eV. The edge is where the cross-section first reaches 0.25 Mb, the mean energy is weighted by it, and a peak is a maximum that stands out by 3% of the highest. An initial-state shift is the depth of r²SCAN's 1s level with no hole, less the mean in the perfect cell. The O were drawn at random. In, Ga and Zn count as bonded to O within 2.65, 2.35 and 2.5 Å, and to H within 2.45, 2.2 and 2.25, and H to O within 1.3. At three sites in r²SCAN with a whole hole, a 3×3×3 mesh in place of the four k-points changed the cross-section by 1% on average, and moved the edge and peaks by at most 0.1 eV, though a faint peak can come or go. No larger cell was tried, and no second code has repeated a spectrum. Six measured peaks of crystalline β-Ga₂O₃, In₂O₃ and Mg(OH)₂ were compared with our nearest ones. On the scale that we had fixed beforehand, from the highest peaks of ZnO and MgO, r²SCAN's with a whole hole were 1.0 eV off on average, or 30% of the peaks' spacing, which misses our bar of 15%. That matched different peaks of MgO, so after seeing the spectra we set the scale here on ZnO alone. On it the miss is 0.5 eV (15%) with a whole hole in either functional, which is no fresh test. Half a hole does as well on the oxides, but gives no separate first peak in the hydroxide. The heights weren't checked, and we found no measured spectrum of a film like these or of a defect."], "members": [{"member": "cell 1, O 107 (In3)", "r²SCAN, whole hole": 531.31, "r²SCAN, half a hole": 531.3, "LAK, whole hole": 531.31}, {"member": "cell 1, O 108 (In4)", "r²SCAN, whole hole": 531.34, "r²SCAN, half a hole": 531.15, "LAK, whole hole": 531.26}, {"member": "cell 1, O 125 (In4)", "r²SCAN, whole hole": 531.52, "r²SCAN, half a hole": 531.32, "LAK, whole hole": 531.43}, {"member": "cell 1, O 143 (In4)", "r²SCAN, whole hole": 531.67, "r²SCAN, half a hole": 531.48, "LAK, whole hole": 531.65}, {"member": "cell 1, O 164 (In3)", "r²SCAN, whole hole": 531.47, "r²SCAN, half a hole": 531.47, "LAK, whole hole": 531.42}, {"member": "cell 1, O 165 (In3)", "r²SCAN, whole hole": 531.01, "r²SCAN, half a hole": 530.88, "LAK, whole hole": 530.94}, {"member": "cell 1, O 75 (In3Zn)", "r²SCAN, whole hole": 531.52, "r²SCAN, half a hole": 531.27, "LAK, whole hole": 531.5}, {"member": "cell 1, O 90 (In3Zn)", "r²SCAN, whole hole": 531.91, "r²SCAN, half a hole": 531.81, "LAK, whole hole": 531.88}, {"member": "cell 2, O 105 (In3Zn)", "r²SCAN, whole hole": 531.08, "r²SCAN, half a hole": 530.83, "LAK, whole hole": 531.02}, {"member": "cell 2, O 112 (In3)", "r²SCAN, whole hole": 531.29, "r²SCAN, half a hole": 531.19, "LAK, whole hole": 531.21}, {"member": "cell 2, O 125 (In2Zn)", "r²SCAN, whole hole": 531.09, "r²SCAN, half a hole": 530.95, "LAK, whole hole": 531.0}, {"member": "cell 2, O 126 (In3)", "r²SCAN, whole hole": 531.41, "r²SCAN, half a hole": 531.35, "LAK, whole hole": 531.42}, {"member": "cell 2, O 142 (In3)", "r²SCAN, whole hole": 530.96, "r²SCAN, half a hole": 530.75, "LAK, whole hole": 530.9}, {"member": "cell 2, O 150 (In4)", "r²SCAN, whole hole": 531.77, "r²SCAN, half a hole": 531.61, "LAK, whole hole": 531.72}, {"member": "cell 2, O 75 (In3Zn)", "r²SCAN, whole hole": 531.7, "r²SCAN, half a hole": 531.6, "LAK, whole hole": 531.59}, {"member": "cell 2, O 93 (In4)", "r²SCAN, whole hole": 531.72, "r²SCAN, half a hole": 531.56, "LAK, whole hole": 531.72}, {"member": "cell 3, O 100 (In3Zn)", "r²SCAN, whole hole": 532.02, "r²SCAN, half a hole": 532.0, "LAK, whole hole": 532.03}, {"member": "cell 3, O 113 (In3Zn)", "r²SCAN, whole hole": 531.72, "r²SCAN, half a hole": 531.68, "LAK, whole hole": 531.69}, {"member": "cell 3, O 125 (In4)", "r²SCAN, whole hole": 531.43, "r²SCAN, half a hole": 531.24, "LAK, whole hole": 531.36}, {"member": "cell 3, O 126 (In4)", "r²SCAN, whole hole": 531.57, "r²SCAN, half a hole": 531.39, "LAK, whole hole": 531.55}, {"member": "cell 3, O 131 (In3)", "r²SCAN, whole hole": 531.01, "r²SCAN, half a hole": 530.83, "LAK, whole hole": 530.96}, {"member": "cell 3, O 140 (In2Zn2)", "r²SCAN, whole hole": 531.51, "r²SCAN, half a hole": 531.37, "LAK, whole hole": 531.46}, {"member": "cell 3, O 149 (In3)", "r²SCAN, whole hole": 531.0, "r²SCAN, half a hole": 530.77, "LAK, whole hole": 530.99}, {"member": "cell 3, O 159 (In3)", "r²SCAN, whole hole": 531.41, "r²SCAN, half a hole": 531.26, "LAK, whole hole": 531.32}, {"member": "cell 4, O 100 (In4)", "r²SCAN, whole hole": 531.5, "r²SCAN, half a hole": 531.33, "LAK, whole hole": 531.47}, {"member": "cell 4, O 104 (In3Zn)", "r²SCAN, whole hole": 531.62, "r²SCAN, half a hole": 531.46, "LAK, whole hole": 531.57}, {"member": "cell 4, O 116 (In3)", "r²SCAN, whole hole": 531.53, "r²SCAN, half a hole": 531.44, "LAK, whole hole": 531.41}, {"member": "cell 4, O 153 (In3Zn)", "r²SCAN, whole hole": 531.35, "r²SCAN, half a hole": 531.14, "LAK, whole hole": 531.32}, {"member": "cell 4, O 81 (In3)", "r²SCAN, whole hole": 530.79, "r²SCAN, half a hole": 530.52, "LAK, whole hole": 530.73}, {"member": "cell 4, O 83 (In4)", "r²SCAN, whole hole": 531.49, "r²SCAN, half a hole": 531.31, "LAK, whole hole": 531.42}, {"member": "cell 4, O 85 (In3Zn)", "r²SCAN, whole hole": 531.81, "r²SCAN, half a hole": 531.67, "LAK, whole hole": 531.79}, {"member": "cell 4, O 87 (In4)", "r²SCAN, whole hole": 531.39, "r²SCAN, half a hole": 531.21, "LAK, whole hole": 531.3}, {"member": "cell 5, O 119 (In3)", "r²SCAN, whole hole": 531.21, "r²SCAN, half a hole": 531.0, "LAK, whole hole": 531.13}, {"member": "cell 5, O 126 (In3)", "r²SCAN, whole hole": 531.47, "r²SCAN, half a hole": 531.4, "LAK, whole hole": 531.39}, {"member": "cell 5, O 128 (In3Zn)", "r²SCAN, whole hole": 531.71, "r²SCAN, half a hole": 531.55, "LAK, whole hole": 531.65}, {"member": "cell 5, O 146 (In3)", "r²SCAN, whole hole": 531.01, "r²SCAN, half a hole": 530.77, "LAK, whole hole": 530.97}, {"member": "cell 5, O 149 (In2Zn2)", "r²SCAN, whole hole": 531.84, "r²SCAN, half a hole": 531.7, "LAK, whole hole": 531.72}, {"member": "cell 5, O 152 (In4)", "r²SCAN, whole hole": 531.36, "r²SCAN, half a hole": 531.17, "LAK, whole hole": 531.32}, {"member": "cell 5, O 173 (In4)", "r²SCAN, whole hole": 531.19, "r²SCAN, half a hole": 531.0, "LAK, whole hole": 531.11}, {"member": "cell 5, O 94 (In4)", "r²SCAN, whole hole": 532.0, "r²SCAN, half a hole": 531.87, "LAK, whole hole": 531.95}, {"member": "cell 6, O 108 (In3)", "r²SCAN, whole hole": 531.33, "r²SCAN, half a hole": 531.13, "LAK, whole hole": 531.32}, {"member": "cell 6, O 117 (In4)", "r²SCAN, whole hole": 531.76, "r²SCAN, half a hole": 531.64, "LAK, whole hole": 531.76}, {"member": "cell 6, O 135 (In3)", "r²SCAN, whole hole": 531.35, "r²SCAN, half a hole": 531.22, "LAK, whole hole": 531.28}, {"member": "cell 6, O 149 (In4)", "r²SCAN, whole hole": 531.78, "r²SCAN, half a hole": 531.63, "LAK, whole hole": 531.8}, {"member": "cell 6, O 89 (In3Zn)", "r²SCAN, whole hole": 531.79, "r²SCAN, half a hole": 531.62, "LAK, whole hole": 531.8}, {"member": "cell 6, O 91 (In3Zn)", "r²SCAN, whole hole": 531.82, "r²SCAN, half a hole": 531.67, "LAK, whole hole": 531.79}, {"member": "cell 6, O 95 (In2Zn)", "r²SCAN, whole hole": 531.14, "r²SCAN, half a hole": 530.95, "LAK, whole hole": 531.06}, {"member": "cell 6, O 98 (In3Zn)", "r²SCAN, whole hole": 531.48, "r²SCAN, half a hole": 531.36, "LAK, whole hole": 531.43}, {"member": "cell 7, O 112 (In3)", "r²SCAN, whole hole": 531.3, "r²SCAN, half a hole": 531.08, "LAK, whole hole": 531.27}, {"member": "cell 7, O 119 (In3Zn)", "r²SCAN, whole hole": 531.37, "r²SCAN, half a hole": 531.36, "LAK, whole hole": 531.29}, {"member": "cell 7, O 127 (In4)", "r²SCAN, whole hole": 531.87, "r²SCAN, half a hole": 531.71, "LAK, whole hole": 531.82}, {"member": "cell 7, O 128 (In3Zn)", "r²SCAN, whole hole": 531.52, "r²SCAN, half a hole": 531.38, "LAK, whole hole": 531.49}, {"member": "cell 7, O 144 (In2Zn2)", "r²SCAN, whole hole": 531.57, "r²SCAN, half a hole": 531.43, "LAK, whole hole": 531.53}, {"member": "cell 7, O 81 (In3Zn)", "r²SCAN, whole hole": 531.52, "r²SCAN, half a hole": 531.37, "LAK, whole hole": 531.47}, {"member": "cell 7, O 89 (In4)", "r²SCAN, whole hole": 531.74, "r²SCAN, half a hole": 531.6, "LAK, whole hole": 531.77}, {"member": "cell 7, O 92 (In4)", "r²SCAN, whole hole": 531.54, "r²SCAN, half a hole": 531.38, "LAK, whole hole": 531.5}], "agreement": {"margin": 0.1, "all methods": {"on_each_member's_sign": {"agree": 56, "disagree": 0}, "on_each_pair's_order": {"agree": 1128, "disagree": 1, "too_close_to_tell": 411}}, "r²SCAN, half a hole against r²SCAN, whole hole": {"on_each_member's_sign": {"agree": 56, "disagree": 0}, "on_each_pair's_order": {"agree": 1163, "disagree": 0, "too_close_to_tell": 377}, "mean_difference": -0.151, "mean_absolute_difference_as_percent_of_the_mean_size": 0.0, "mean_absolute_difference_in_changes_between_members_as_percent_of_their_mean_size": 20.8}, "LAK, whole hole against r²SCAN, whole hole": {"on_each_member's_sign": {"agree": 56, "disagree": 0}, "on_each_pair's_order": {"agree": 1182, "disagree": 0, "too_close_to_tell": 358}, "mean_difference": -0.047, "mean_absolute_difference_as_percent_of_the_mean_size": 0.0, "mean_absolute_difference_in_changes_between_members_as_percent_of_their_mean_size": 12.3}}}, {"quantity": "the mean energy of an O drawn at random, in eV", "methods_and_checks": ["Plane-wave PAW DFT in VASP 6.6.1, with the potentials In_d, Ga_d_GW, Zn, O and H, at 450 eV, in a periodic amorphous cell of about 72 metal atoms, made self-consistent at the one k-point (¼, ¼, ¼). Each run begins with a rough one in PBEsol, which in a charged cell gives a BRMIX warning, as it starts from neutral atoms. Every run is a single point at a structure that r²SCAN relaxed in our DFT code, in a cell that a learned potential had quenched. The O K edge is the absorption of X-rays by one O's 1s electron, in the dipole approximation, as the mean of three polarisations. The cell is made self-consistent, without spin, with a whole 1s electron or half of one taken from that O and from the cell, in the meta-GGA r²SCAN or LAK. With that density held, the empty levels are found at four special k-points. A line's energy is its level, plus the cost in total energy of the whole hole in the same functional, plus one constant for each method, which puts crystalline ZnO's highest peak at 537.6 eV, the median of seven published spectra, which span 1.1 eV. Lines are Gaussians, 1 eV wide at half height, and there are no vibrations or excitations of a second electron. Everything is for 528 to 548 eV. The edge is where the cross-section first reaches 0.25 Mb, the mean energy is weighted by it, and a peak is a maximum that stands out by 3% of the highest. An initial-state shift is the depth of r²SCAN's 1s level with no hole, less the mean in the perfect cell. The O were drawn at random. In, Ga and Zn count as bonded to O within 2.65, 2.35 and 2.5 Å, and to H within 2.45, 2.2 and 2.25, and H to O within 1.3. At three sites in r²SCAN with a whole hole, a 3×3×3 mesh in place of the four k-points changed the cross-section by 1% on average, and moved the edge and peaks by at most 0.1 eV, though a faint peak can come or go. No larger cell was tried, and no second code has repeated a spectrum. Six measured peaks of crystalline β-Ga₂O₃, In₂O₃ and Mg(OH)₂ were compared with our nearest ones. On the scale that we had fixed beforehand, from the highest peaks of ZnO and MgO, r²SCAN's with a whole hole were 1.0 eV off on average, or 30% of the peaks' spacing, which misses our bar of 15%. That matched different peaks of MgO, so after seeing the spectra we set the scale here on ZnO alone. On it the miss is 0.5 eV (15%) with a whole hole in either functional, which is no fresh test. Half a hole does as well on the oxides, but gives no separate first peak in the hydroxide. The heights weren't checked, and we found no measured spectrum of a film like these or of a defect."], "members": [{"member": "cell 1, O 107 (In3)", "r²SCAN, whole hole": 538.16, "r²SCAN, half a hole": 538.28, "LAK, whole hole": 538.16}, {"member": "cell 1, O 108 (In4)", "r²SCAN, whole hole": 538.15, "r²SCAN, half a hole": 538.22, "LAK, whole hole": 538.14}, {"member": "cell 1, O 125 (In4)", "r²SCAN, whole hole": 538.26, "r²SCAN, half a hole": 538.39, "LAK, whole hole": 538.25}, {"member": "cell 1, O 143 (In4)", "r²SCAN, whole hole": 538.32, "r²SCAN, half a hole": 538.48, "LAK, whole hole": 538.31}, {"member": "cell 1, O 164 (In3)", "r²SCAN, whole hole": 538.3, "r²SCAN, half a hole": 538.41, "LAK, whole hole": 538.23}, {"member": "cell 1, O 165 (In3)", "r²SCAN, whole hole": 538.5, "r²SCAN, half a hole": 538.54, "LAK, whole hole": 538.48}, {"member": "cell 1, O 75 (In3Zn)", "r²SCAN, whole hole": 538.02, "r²SCAN, half a hole": 538.11, "LAK, whole hole": 537.98}, {"member": "cell 1, O 90 (In3Zn)", "r²SCAN, whole hole": 538.11, "r²SCAN, half a hole": 538.27, "LAK, whole hole": 538.08}, {"member": "cell 2, O 105 (In3Zn)", "r²SCAN, whole hole": 538.3, "r²SCAN, half a hole": 538.37, "LAK, whole hole": 538.29}, {"member": "cell 2, O 112 (In3)", "r²SCAN, whole hole": 538.37, "r²SCAN, half a hole": 538.5, "LAK, whole hole": 538.28}, {"member": "cell 2, O 125 (In2Zn)", "r²SCAN, whole hole": 538.53, "r²SCAN, half a hole": 538.55, "LAK, whole hole": 538.49}, {"member": "cell 2, O 126 (In3)", "r²SCAN, whole hole": 537.97, "r²SCAN, half a hole": 538.09, "LAK, whole hole": 537.98}, {"member": "cell 2, O 142 (In3)", "r²SCAN, whole hole": 538.64, "r²SCAN, half a hole": 538.7, "LAK, whole hole": 538.62}, {"member": "cell 2, O 150 (In4)", "r²SCAN, whole hole": 538.37, "r²SCAN, half a hole": 538.44, "LAK, whole hole": 538.36}, {"member": "cell 2, O 75 (In3Zn)", "r²SCAN, whole hole": 538.81, "r²SCAN, half a hole": 538.91, "LAK, whole hole": 538.81}, {"member": "cell 2, O 93 (In4)", "r²SCAN, whole hole": 537.99, "r²SCAN, half a hole": 538.03, "LAK, whole hole": 537.98}, {"member": "cell 3, O 100 (In3Zn)", "r²SCAN, whole hole": 538.29, "r²SCAN, half a hole": 538.51, "LAK, whole hole": 538.26}, {"member": "cell 3, O 113 (In3Zn)", "r²SCAN, whole hole": 538.39, "r²SCAN, half a hole": 538.51, "LAK, whole hole": 538.35}, {"member": "cell 3, O 125 (In4)", "r²SCAN, whole hole": 538.06, "r²SCAN, half a hole": 538.11, "LAK, whole hole": 538.04}, {"member": "cell 3, O 126 (In4)", "r²SCAN, whole hole": 537.85, "r²SCAN, half a hole": 537.97, "LAK, whole hole": 537.84}, {"member": "cell 3, O 131 (In3)", "r²SCAN, whole hole": 538.64, "r²SCAN, half a hole": 538.65, "LAK, whole hole": 538.6}, {"member": "cell 3, O 140 (In2Zn2)", "r²SCAN, whole hole": 538.05, "r²SCAN, half a hole": 538.22, "LAK, whole hole": 538.03}, {"member": "cell 3, O 149 (In3)", "r²SCAN, whole hole": 538.18, "r²SCAN, half a hole": 538.32, "LAK, whole hole": 538.17}, {"member": "cell 3, O 159 (In3)", "r²SCAN, whole hole": 538.27, "r²SCAN, half a hole": 538.34, "LAK, whole hole": 538.25}, {"member": "cell 4, O 100 (In4)", "r²SCAN, whole hole": 538.0, "r²SCAN, half a hole": 538.04, "LAK, whole hole": 537.98}, {"member": "cell 4, O 104 (In3Zn)", "r²SCAN, whole hole": 538.12, "r²SCAN, half a hole": 538.18, "LAK, whole hole": 538.1}, {"member": "cell 4, O 116 (In3)", "r²SCAN, whole hole": 538.21, "r²SCAN, half a hole": 538.32, "LAK, whole hole": 538.12}, {"member": "cell 4, O 153 (In3Zn)", "r²SCAN, whole hole": 538.06, "r²SCAN, half a hole": 538.19, "LAK, whole hole": 538.05}, {"member": "cell 4, O 81 (In3)", "r²SCAN, whole hole": 537.84, "r²SCAN, half a hole": 537.84, "LAK, whole hole": 537.82}, {"member": "cell 4, O 83 (In4)", "r²SCAN, whole hole": 538.22, "r²SCAN, half a hole": 538.33, "LAK, whole hole": 538.2}, {"member": "cell 4, O 85 (In3Zn)", "r²SCAN, whole hole": 538.61, "r²SCAN, half a hole": 538.76, "LAK, whole hole": 538.58}, {"member": "cell 4, O 87 (In4)", "r²SCAN, whole hole": 538.26, "r²SCAN, half a hole": 538.33, "LAK, whole hole": 538.25}, {"member": "cell 5, O 119 (In3)", "r²SCAN, whole hole": 538.54, "r²SCAN, half a hole": 538.63, "LAK, whole hole": 538.53}, {"member": "cell 5, O 126 (In3)", "r²SCAN, whole hole": 538.52, "r²SCAN, half a hole": 538.64, "LAK, whole hole": 538.45}, {"member": "cell 5, O 128 (In3Zn)", "r²SCAN, whole hole": 538.24, "r²SCAN, half a hole": 538.28, "LAK, whole hole": 538.21}, {"member": "cell 5, O 146 (In3)", "r²SCAN, whole hole": 537.8, "r²SCAN, half a hole": 537.79, "LAK, whole hole": 537.76}, {"member": "cell 5, O 149 (In2Zn2)", "r²SCAN, whole hole": 538.68, "r²SCAN, half a hole": 538.89, "LAK, whole hole": 538.63}, {"member": "cell 5, O 152 (In4)", "r²SCAN, whole hole": 538.1, "r²SCAN, half a hole": 538.11, "LAK, whole hole": 538.08}, {"member": "cell 5, O 173 (In4)", "r²SCAN, whole hole": 538.46, "r²SCAN, half a hole": 538.57, "LAK, whole hole": 538.46}, {"member": "cell 5, O 94 (In4)", "r²SCAN, whole hole": 538.31, "r²SCAN, half a hole": 538.44, "LAK, whole hole": 538.3}, {"member": "cell 6, O 108 (In3)", "r²SCAN, whole hole": 537.84, "r²SCAN, half a hole": 537.86, "LAK, whole hole": 537.84}, {"member": "cell 6, O 117 (In4)", "r²SCAN, whole hole": 538.05, "r²SCAN, half a hole": 538.19, "LAK, whole hole": 538.06}, {"member": "cell 6, O 135 (In3)", "r²SCAN, whole hole": 538.61, "r²SCAN, half a hole": 538.72, "LAK, whole hole": 538.57}, {"member": "cell 6, O 149 (In4)", "r²SCAN, whole hole": 538.19, "r²SCAN, half a hole": 538.37, "LAK, whole hole": 538.22}, {"member": "cell 6, O 89 (In3Zn)", "r²SCAN, whole hole": 538.17, "r²SCAN, half a hole": 538.37, "LAK, whole hole": 538.18}, {"member": "cell 6, O 91 (In3Zn)", "r²SCAN, whole hole": 538.06, "r²SCAN, half a hole": 538.24, "LAK, whole hole": 538.03}, {"member": "cell 6, O 95 (In2Zn)", "r²SCAN, whole hole": 538.47, "r²SCAN, half a hole": 538.58, "LAK, whole hole": 538.43}, {"member": "cell 6, O 98 (In3Zn)", "r²SCAN, whole hole": 538.28, "r²SCAN, half a hole": 538.41, "LAK, whole hole": 538.29}, {"member": "cell 7, O 112 (In3)", "r²SCAN, whole hole": 537.99, "r²SCAN, half a hole": 538.12, "LAK, whole hole": 537.95}, {"member": "cell 7, O 119 (In3Zn)", "r²SCAN, whole hole": 538.67, "r²SCAN, half a hole": 538.78, "LAK, whole hole": 538.64}, {"member": "cell 7, O 127 (In4)", "r²SCAN, whole hole": 538.65, "r²SCAN, half a hole": 538.83, "LAK, whole hole": 538.67}, {"member": "cell 7, O 128 (In3Zn)", "r²SCAN, whole hole": 538.75, "r²SCAN, half a hole": 538.83, "LAK, whole hole": 538.71}, {"member": "cell 7, O 144 (In2Zn2)", "r²SCAN, whole hole": 538.34, "r²SCAN, half a hole": 538.49, "LAK, whole hole": 538.31}, {"member": "cell 7, O 81 (In3Zn)", "r²SCAN, whole hole": 538.27, "r²SCAN, half a hole": 538.37, "LAK, whole hole": 538.22}, {"member": "cell 7, O 89 (In4)", "r²SCAN, whole hole": 538.09, "r²SCAN, half a hole": 538.21, "LAK, whole hole": 538.1}, {"member": "cell 7, O 92 (In4)", "r²SCAN, whole hole": 538.35, "r²SCAN, half a hole": 538.41, "LAK, whole hole": 538.35}], "agreement": {"margin": 0.1, "all methods": {"on_each_member's_sign": {"agree": 56, "disagree": 0}, "on_each_pair's_order": {"agree": 1089, "disagree": 0, "too_close_to_tell": 451}}, "r²SCAN, half a hole against r²SCAN, whole hole": {"on_each_member's_sign": {"agree": 56, "disagree": 0}, "on_each_pair's_order": {"agree": 1123, "disagree": 0, "too_close_to_tell": 417}, "mean_difference": 0.103, "mean_absolute_difference_as_percent_of_the_mean_size": 0.0, "mean_absolute_difference_in_changes_between_members_as_percent_of_their_mean_size": 21.6}, "LAK, whole hole against r²SCAN, whole hole": {"on_each_member's_sign": {"agree": 56, "disagree": 0}, "on_each_pair's_order": {"agree": 1152, "disagree": 0, "too_close_to_tell": 388}, "mean_difference": -0.0216, "mean_absolute_difference_as_percent_of_the_mean_size": 0.0, "mean_absolute_difference_in_changes_between_members_as_percent_of_their_mean_size": 9.3}}}]}